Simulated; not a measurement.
{"formula": "C10H8O2", "space_group": "P2_1", "property": "electric field gradients and quadrupole couplings", "method": {"name": "r²SCAN+rVV10", "program": "dft", "known_error": "In our tests on 74 crystals, 83 quadrupole couplings of various elements lay typically 10% from the measured ones, and within 25% four times in five, though small ones can be far off."}, "notes": ["The gradients are for atoms at rest. Vzz is the tensor's principal value of largest size. A coupling is the size of eQVzz/h, for the isotope's tabulated quadrupole moment Q (Stone, IAEA, INDC(NDS)-0833, 2021). A site's number counts its element's sites in the structure's order.", "Our tests had no ²H. Where water or a CH₃, NH₃ or NH₄ group turns, a measured coupling is an average, and can be far smaller.", "The remaining notes are on the crystal's structure and ground state.", "In a crystal of molecules, the gap in r²SCAN+rVV10 was typically 35 to 45% narrower than by G₀W₀ in our tests."], "caution": "Some of these results are doubtful; see the notes after them.", "structure": {"cell": {"a": 3.886, "b": 15.958, "c": 5.838, "beta": 95.28}, "sites": [["C", "2a", 0.0086, 0, 0.3774], ["C", "2a", 0.0285, 0.1478, 0.497], ["C", "2a", 0.0734, 0.4173, 0.5845], ["C", "2a", 0.0723, 0.5616, 0.4661], ["C", "2a", 0.2348, 0.3951, 0.3886], ["C", "2a", 0.2398, 0.5402, 0.2697], ["C", "2a", 0.2518, 0.6863, 0.167], ["C", "2a", 0.3164, 0.4555, 0.2327], ["C", "2a", 0.3295, 0.6062, 0.1205], ["C", "2a", 0.3396, 0.761, 0.0346], ["H", "2a", 0.0067, 0.3691, 0.7027], ["H", "2a", 0.1385, 0.0185, 0.2289], ["H", "2a", 0.1056, 0.7937, 0.9653], ["H", "2a", 0.4931, 0.8045, 0.1472], ["H", "2a", 0.2961, 0.3297, 0.362], ["H", "2a", 0.5153, 0.2422, 1.1074], ["H", "2a", 0.4469, 0.4386, 0.0828], ["H", "2a", 0.4652, 0.5936, 0.9702], ["O", "2a", 0.0774, 0.7068, 0.3522], ["O", "2a", 0.2003, 0.1726, 0.3474]], "relaxed_in": "r²SCAN+rVV10", "starting_structure": "a measured one from the Crystallography Open Database"}, "values": {"sites": {"C1": {"Vzz_1e21_V_per_m2": 3.31, "asymmetry": 0.18}, "C2": {"Vzz_1e21_V_per_m2": -3.73, "asymmetry": 0.43}, "C3": {"Vzz_1e21_V_per_m2": 2.82, "asymmetry": 0.09}, "C4": {"Vzz_1e21_V_per_m2": 1.69, "asymmetry": 0.8}, "C5": {"Vzz_1e21_V_per_m2": 3.61, "asymmetry": 0.03}, "C6": {"Vzz_1e21_V_per_m2": 3.3, "asymmetry": 0.13}, "C7": {"Vzz_1e21_V_per_m2": -4.04, "asymmetry": 0.3}, "C8": {"Vzz_1e21_V_per_m2": 2.52, "asymmetry": 0.28}, "C9": {"Vzz_1e21_V_per_m2": 1.42, "asymmetry": 0.39}, "C10": {"Vzz_1e21_V_per_m2": 0.99, "asymmetry": 0.82}, "H1": {"Vzz_1e21_V_per_m2": 2.92, "asymmetry": 0.05, "isotope": "2H", "quadrupole_coupling_size_MHz": 0.202, "highest_NQR_line_MHz": 0.154}, "H2": {"Vzz_1e21_V_per_m2": 2.9, "asymmetry": 0.04, "isotope": "2H", "quadrupole_coupling_size_MHz": 0.2, "highest_NQR_line_MHz": 0.152}, "H3": {"Vzz_1e21_V_per_m2": 2.79, "asymmetry": 0.03, "isotope": "2H", "quadrupole_coupling_size_MHz": 0.193, "highest_NQR_line_MHz": 0.146}, "H4": {"Vzz_1e21_V_per_m2": 2.76, "asymmetry": 0.03, "isotope": "2H", "quadrupole_coupling_size_MHz": 0.191, "highest_NQR_line_MHz": 0.145}, "H5": {"Vzz_1e21_V_per_m2": 2.77, "asymmetry": 0.05, "isotope": "2H", "quadrupole_coupling_size_MHz": 0.192, "highest_NQR_line_MHz": 0.146}, "H6": {"Vzz_1e21_V_per_m2": 2.72, "asymmetry": 0.04, "isotope": "2H", "quadrupole_coupling_size_MHz": 0.188, "highest_NQR_line_MHz": 0.143}, "H7": {"Vzz_1e21_V_per_m2": 2.88, "asymmetry": 0.08, "isotope": "2H", "quadrupole_coupling_size_MHz": 0.199, "highest_NQR_line_MHz": 0.153}, "H8": {"Vzz_1e21_V_per_m2": 2.87, "asymmetry": 0.09, "isotope": "2H", "quadrupole_coupling_size_MHz": 0.199, "highest_NQR_line_MHz": 0.153}, "O1": {"Vzz_1e21_V_per_m2": 14.7, "asymmetry": 0.08, "Vzz_axis": "at 28° to its shortest bond (to C)", "isotope": "17O", "quadrupole_coupling_size_MHz": 9.1, "highest_NQR_line_MHz": 2.73}, "O2": {"Vzz_1e21_V_per_m2": -14.0, "asymmetry": 0.16, "Vzz_axis": "at 89° to its shortest bond (to C)", "isotope": "17O", "quadrupole_coupling_size_MHz": 8.64, "highest_NQR_line_MHz": 2.58}}}, "ground_state": {"method": "r²SCAN+rVV10", "program": "dft", "energy_above_hull_meV_per_atom": 183, "magnetic_order": "none"}, "notes_on_the_results": {"notes": ["By Löwdin's projections, O1's p orbital along the axis of Vzz holds 1.28 electrons, and the two across it 1.69 each on average; O2's p orbital along the axis of Vzz holds 1.81 electrons, and the two across it 1.48 each on average. These counts move charge from anions to cations, so they compare only between sites with like neighbours, and to about 0.03 electron. In our tests such counts followed large changes of a gradient, but not always those of about 10%.", "Where the asymmetry is near 1, Vzz's sign and axis say little.", "The remaining notes are on the crystal's structure and ground state.", "Its volume ends 7% smaller than in the measured structure from which it began. The calculation leaves out thermal and zero-point expansion."]}, "run_times": {"this_property": ["r²SCAN+rVV10 single point with electric field gradients (40 atoms, 120 k-points): 18 s on 16 vCPUs (AMD EPYC).", "r²SCAN+rVV10 single point (40 atoms, 120 k-points): 14 s on 16 vCPUs (AMD EPYC).", "Together these used 8.5 vCPU-minutes."]}}